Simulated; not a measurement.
{"subject": "Segregation of Ru to the coincidence interface of Cu(111) with N-terminated TiN(111)", "series": ["Guests at the coincidence interface of Cu(111) with N-terminated TiN(111), in which the guest changes", "Ru at the interfaces of Cu (fcc), in which the other material or the faces that meet changes"], "method": "Plane-wave PAW r²SCAN, at a cutoff of 510 eV, with no spin–orbit coupling, zero-point energy or entropy. The periodic cell has 147 sites and one guest for every 0.66 nm² of the interface, 8.8 Å from its images. Its size is fixed, and its second interface, whose atoms are held, is 14.0 Å away across the Cu. The learned potential PET-MAD proposed forms at the interface from 19 starts. r²SCAN relaxed 4 of those forms, mostly the likeliest to be lowest. The perfect crystal, in a cell of 108 sites, was searched likewise. The starts had the guest both on sites and in holes, and an atom that it replaces goes to the perfect crystal. A guest beside a vacancy wasn't tried, and a large one may lie lower there. Nor was it tried on the sites of the TiN or inside that, where it may lie lower. Relaxations ran to 0.015 eV/Å, looser than the program's default, on 6 k-points with a Gaussian smearing of 0.25 eV. Each energy is a single point on 36 k-points, at a smearing of 0.15 eV, with a search for lower electronic states, extrapolated to no smearing. In those the program solves a few k-points and interpolates to the rest, which isn't its default, and the search's trials take a coarser mesh. The other cells' meshes are about as dense. The other methods are such single points on r²SCAN's lowest structures, scaled to their own volume of Cu: PBEsol (480 eV, lengths × 0.9964) and RPBE (480 eV, lengths × 1.0269). Neighbours are an element's atoms up to 1.25 times as far as its nearest. A segregation energy is a form's energy less that of the guest's lowest form in the perfect crystal, so a negative one means that the interface binds it. Whether the guest would dissolve or precipitate isn't tested.", "known_errors": "In our tests on 6 cases at interfaces, twice the area moved the lowest segregation energy by 0.04 eV on average (8% of the mean size, and at most 0.11 eV), and the change in the work of separation by 0.07 eV on average (8% of the mean size, and at most 0.18 eV). Harder searches on other potentials found a form over 0.05 eV lower, in the bulk or at the interface, in none of 20 random cases, and on the faces in 4 of 20. None of those tests had a compound wire or SiO2. ", "lab_check": "Too few measurements could be compared to pass or fail our segregation energies at interfaces. Against the only one, a loosely measured enthalpy at Al's interface with Al₂O₃, r²SCAN bound the guest too weakly, by 57% of the measured size.", "clean_interface": {"method": "r²SCAN", "surface_cells_of_wire_and_partner": [4, 3], "angle_between_their_shortest_lattice_vectors_deg": 30.0, "wire_strain_percent": 0, "partner_principal_strains_percent": [-2.4, -2.4], "wire_thickness_A": 14.0, "partner_thickness_A": 8.9, "wire_atoms_in_a_full_layer": 12, "wire_atoms_added_at_the_interface": 0, "wires_outer_layers": [{"atoms": 12, "spacing_from_the_partners_first_layer_A": 1.69}], "pairs_across_the_interface": {"Cu-N": {"shortest_A": 1.9, "within_2.44_A": {"pairs_per_nm2": 31.6, "mean_A": 2.13}}, "Cu-Ti": {"shortest_A": 2.81, "within_3.5_A": {"pairs_per_nm2": 27.1, "mean_A": 3.06}}}, "work_of_separation_J_m2": 2.07, "work_of_parting_one_layer_within_the_wire_J_m2": 3.47, "found_by": "learned potentials' searches over translations and the number of the wire's atoms, with the lowest forms relaxed in r²SCAN. The orientation and termination were chosen, and the interface was kept sharp."}, "doubts": ["Some of these results are doubtful; see the notes after them."], "in_the_perfect_crystal": [{"form": "in place of Cu", "r²SCAN": {"site_without_the_guest": {"neighbours": "12 Cu at a mean 2.53 Å", "Voronoi_volume_A3": 11.4}, "guest_to_neighbours_A": {"Cu": [2.55, 2.55, 2.56, 2.56, 2.56, 2.56, 2.56, 2.56, 2.56, 2.56, 2.56, 2.56]}, "guest_Voronoi_volume_A3": 11.8, "largest_move_of_the_host_A": 0.03, "guest_Bader_charge_e": -0.25, "guest_Hirshfeld_moment_muB": 0.0}, "PBEsol": {"guest_Hirshfeld_moment_muB": 0.0}, "RPBE": {"guest_Hirshfeld_moment_muB": 0.0}}], "at_the_interface": [{"form": "in place of Cu, 0.4 Å from the plane", "such_places_per_nm2": 13.55, "r²SCAN": {"site_without_the_guest": {"neighbours": "2 N at a mean 2.17 Å, 9 Cu at a mean 2.53 Å and 3 Ti at a mean 3.28 Å", "Voronoi_volume_A3": 10.9}, "guest_off_that_site_A": 0.76, "guest_to_neighbours_A": {"N": [2.05, 2.06, 2.23], "Cu": [2.54, 2.62, 2.62, 2.63, 2.64, 2.71, 2.83, 2.9, 3.0], "Ti": [2.73, 2.86, 2.87]}, "guest_Voronoi_volume_A3": 11.1, "largest_move_of_the_host_A": 0.58, "guest_Bader_charge_e": 0.39, "guest_Hirshfeld_moment_muB": 0.0, "segregation_energy_eV": -0.08}, "PBEsol": {"guest_Hirshfeld_moment_muB": 0.0}, "RPBE": {"guest_Hirshfeld_moment_muB": 0.0}}, {"form": "in place of Cu, 2.9 Å from the plane (the roomiest site)", "such_places_per_nm2": 4.52, "r²SCAN": {"site_without_the_guest": {"neighbours": "12 Cu at a mean 2.53 Å", "Voronoi_volume_A3": 11.5}, "guest_to_neighbours_A": {"Cu": [2.55, 2.55, 2.55, 2.55, 2.56, 2.56, 2.57, 2.57, 2.57, 2.57, 2.57, 2.58]}, "guest_Voronoi_volume_A3": 11.9, "largest_move_of_the_host_A": 0.05, "guest_Bader_charge_e": -0.23, "guest_Hirshfeld_moment_muB": 0.0, "segregation_energy_eV": 0.02}}, {"form": "in place of Cu, 2.9 Å from the plane", "such_places_per_nm2": 13.55, "r²SCAN": {"site_without_the_guest": {"neighbours": "12 Cu at a mean 2.52 Å", "Voronoi_volume_A3": 11.4}, "guest_to_neighbours_A": {"Cu": [2.49, 2.53, 2.53, 2.54, 2.54, 2.55, 2.55, 2.56, 2.57, 2.57, 2.59, 2.61]}, "guest_Voronoi_volume_A3": 11.7, "largest_move_of_the_host_A": 0.06, "guest_Bader_charge_e": -0.23, "guest_Hirshfeld_moment_muB": 0.0, "segregation_energy_eV": 0.09}}, {"form": "in place of Cu, 1.0 Å from the plane (the tightest site)", "such_places_per_nm2": 4.52, "r²SCAN": {"site_without_the_guest": {"neighbours": "1 N at a mean 1.90 Å and 9 Cu at a mean 2.50 Å", "Voronoi_volume_A3": 10.6}, "guest_to_neighbours_A": {"N": [1.9], "Cu": [2.49, 2.49, 2.49, 2.56, 2.56, 2.56, 2.57, 2.57, 2.58]}, "guest_Voronoi_volume_A3": 11.1, "largest_move_of_the_host_A": 0.07, "guest_Bader_charge_e": 0.1, "guest_Hirshfeld_moment_muB": 0.85, "segregation_energy_eV": 0.69}}], "lowest_form": {"segregation_energy_eV": {"r²SCAN": -0.08, "PBEsol": -0.2, "RPBE": -0.35}, "agreement": "The methods agree on the sign. In r²SCAN, PBEsol and RPBE the interface binds the guest. They span 0.27 eV, or 77% of the largest."}, "cohesion": {"method": "The cell is parted between its two materials by 13 Å of vacuum, with a dipole correction, and relaxed. The change in the work of separation is the guest's energy on the faces less that in its lowest form at the interface (Rice and Wang's measure), so a positive one strengthens it and a negative one embrittles it. This is ideal brittle parting, with no plasticity, and it matters only as far as the guest gathers there. r²SCAN relaxed 5 of the potential's forms on the faces. The two materials stay joined at the cell's second interface.", "lab_check": "This sort missed its lab check, of the sign of a guest's effect on adhesion. With the guest in the lowest form that counted on either face, r²SCAN (in some cases r²SCAN+rVV10) had the right sign in 12 of 13 cases where it lowers a measured adhesion, and in 6 of 11 where it raises one (3 of 11 before we found values on oxides' faces unsound, and stopped counting them). With the guest kept on the wire's face those were 9 of 13 and 9 of 11. Most of the measurements are loose, and a bare face can be far more reactive than a real one.", "with_the_guest_on_the_face_of_the_wire": {"form": "in place of Cu, 2.0 Å beneath the outermost plane of the face of Cu", "r²SCAN": {"site_without_the_guest": {"neighbours": "12 Cu at a mean 2.52 Å", "Voronoi_volume_A3": 11.3}, "guest_to_neighbours_A": {"Cu": [2.52, 2.52, 2.52, 2.56, 2.56, 2.56, 2.56, 2.56, 2.56, 2.58, 2.58, 2.58]}, "guest_Voronoi_volume_A3": 11.8, "largest_move_of_the_host_A": 0.06, "guest_Bader_charge_e": -0.22, "guest_Hirshfeld_moment_muB": 0.0, "change_in_work_function_eV": 0.0, "segregation_energy_eV": 0.15}, "PBEsol": {"guest_Hirshfeld_moment_muB": 0.0}, "RPBE": {"guest_Hirshfeld_moment_muB": 0.0}, "change_in_work_of_separation_eV_per_guest": {"r²SCAN": 0.23, "PBEsol": 0.35, "RPBE": 0.48}}, "with_the_guest_on_the_face_of_the_other_material": {"form": "added, 1.0 Å beyond the outermost plane of the face of TiN", "r²SCAN": {"guest_to_neighbours_A": {"N": [1.91, 1.91, 1.91], "Ti": [2.6, 2.6, 2.6]}, "largest_move_of_the_host_A": 0.15, "guest_Bader_charge_e": 0.99, "guest_Hirshfeld_moment_muB": 0.0, "change_in_work_function_eV": -2.05}, "PBEsol": {"guest_Hirshfeld_moment_muB": 0.0}, "RPBE": {"guest_Hirshfeld_moment_muB": 0.0}}}, "structure": {"about": "The lowest form at the interface, relaxed in r²SCAN, in Å, from the guest outwards. The interface is normal to z.", "cell": [[7.585, 4.379, 0.0], [-7.585, 4.379, 0.0], [0.0, 0.0, 22.909]], "atoms": "Ru 0.00 0.00 0.00; N 0.69 -1.49 1.22; N 0.69 1.52 1.21; N -1.88 0.01 1.21; Cu -2.45 -0.01 -0.65; Cu 1.33 2.18 -0.59; Cu -1.22 2.25 -0.57; Cu 1.34 -2.18 -0.57; Cu -1.24 -2.26 -0.58; Cu 2.65 -0.01 -0.57; Ti 1.51 0.02 2.27; Cu -1.06 0.75 -2.52; Ti -1.04 -1.46 2.23; Ti -1.04 1.49 2.22; Cu 0.15 -1.44 -2.51; Cu 1.43 0.71 -2.53; N 3.18 0.02 1.28; N -0.21 0.02 3.55; N -1.89 -2.90 1.20; N -1.89 2.93 1.20; Cu -2.36 -1.46 -2.61; Cu 0.17 2.92 -2.59; Ti 1.48 -2.89 2.26; Ti 1.48 2.92 2.25; Cu 2.69 -1.45 -2.59; Ti -3.55 0.02 2.20; Cu -3.74 2.16 -0.55; Cu -3.73 -2.19 -0.52; N 2.33 -1.44 3.59; N 2.32 1.48 3.59; Cu -3.63 0.74 -2.60; Cu -2.39 2.94 -2.56; Cu -1.08 -3.67 -2.57; N -0.22 -2.90 3.58; N -0.22 2.94 3.57; N -2.73 -1.44 3.57; N -2.73 1.48 3.57; Cu -1.00 -0.71 -4.61; Cu 4.00 0.74 -2.53; N -4.41 -1.45 1.21; N -4.41 1.48 1.21; Ti 4.01 -1.45 2.24; Ti 4.01 1.48 2.25; Cu 0.27 1.46 -4.62; Cu 1.51 -0.72 -4.62; Cu -4.92 -0.01 -0.39; Ti 0.62 -1.44 4.81; Ti 0.62 1.48 4.80; Ti -1.90 0.02 4.79; Cu 5.17 -0.02 -0.38; Cu -2.26 1.47 -4.61; Cu 0.26 -2.90 -4.61; Cu 2.79 1.46 -4.60; Cu -4.88 -1.44 -2.55; Ti 3.15 0.02 4.81; Cu -3.54 -0.72 -4.64; Ti -1.90 -2.90 4.80; Cu -2.26 -2.91 -4.63; Ti -1.90 2.94 4.80; Cu -1.01 3.65 -4.63; N 4.85 0.02 3.58; Cu 4.05 -0.72 -4.63; N 1.45 0.02 6.03; N -1.07 -1.44 6.03; N -1.07 1.48 6.02; N -5.26 0.02 3.57; Cu -6.12 0.73 -2.56; Cu 0.34 0.01 -6.68; Ti -4.43 -1.43 4.81; Ti -4.43 1.47 4.81; Cu -4.80 1.47 -4.64; N 1.46 -2.90 6.03; N 1.46 2.94 6.03; Ti 6.55 0.02 2.22; N -3.60 0.02 6.02; Cu -2.18 0.01 -6.68; N -6.94 0.02 1.28; Cu -0.92 -2.17 -6.67; Cu -0.92 2.20 -6.68; Cu 1.60 -2.17 -6.68; Cu 1.61 2.20 -6.67; Cu 2.87 0.01 -6.68; Ti -0.24 0.02 7.34; N 3.99 -1.44 6.02; N 3.99 1.48 6.02; Cu -7.41 0.00 -0.58; Cu -6.06 -0.72 -4.62; Ti 2.28 -1.44 7.34; Cu -3.45 -2.18 -6.67; Cu -3.45 2.20 -6.68; Ti 2.28 1.49 7.34; Ti -0.25 -2.89 7.34; Ti -0.25 2.94 7.34; Ti -2.78 -1.44 7.34; Ti -2.78 1.49 7.34; Cu -4.72 0.01 -6.68; Ti -6.95 0.02 4.81; N -1.93 0.02 8.29; N 0.59 1.48 8.42; N 0.59 -1.44 8.43; Cu 5.40 0.01 -6.68; Ti 4.81 0.02 7.34; Cu -0.84 0.75 -8.74; Cu 0.42 -1.44 -8.73; N 3.12 0.02 8.29; N 6.51 0.02 6.02; Cu 1.68 0.75 -8.74; Ti -5.30 0.02 7.34; Cu -2.11 -1.45 -8.73; N -1.93 -2.90 8.42; N -1.93 2.94 8.43; Cu 0.42 2.93 -8.74; Cu 2.95 -1.45 -8.74; Cu -3.37 0.75 -8.74; Cu -2.10 2.93 -8.72; Cu -0.85 -3.63 -8.74; N -4.46 1.48 8.42; N -4.46 -1.44 8.43; Cu 4.22 0.74 -8.73; Cu -7.24 0.02 -6.68; Cu -4.63 -1.45 -8.72; Cu 0.57 0.02 10.03; Cu -0.66 -2.19 10.03; Cu -0.66 2.23 10.03; Cu -1.93 0.02 10.18; Cu 1.87 -2.15 10.03; Cu 1.87 2.19 10.03; Cu -5.89 0.75 -8.73; Cu 3.12 0.02 10.18; Cu -3.18 -2.15 10.03; Cu -3.19 2.19 10.03; Cu -0.75 -0.73 -10.78; N -6.99 0.02 8.29; Cu 0.51 1.48 -10.83; Cu 1.76 -0.71 -10.79; Cu -4.49 0.02 10.03; Cu -2.01 1.49 -10.78; Cu 0.51 -2.89 -10.78; Cu 3.04 1.49 -10.78; Cu -3.30 -0.71 -10.79; Cu -2.02 -2.90 -10.83; Cu -0.77 3.67 -10.79; Cu 5.63 0.02 10.03; Cu 4.31 -0.72 -10.78; Cu -4.55 1.48 -10.83; Cu -5.81 -0.72 -10.78; Cu -6.99 0.02 10.18"}, "notes_on_the_results": {"doubts": ["In its lowest form at the interface the two sides have sheared by 0.5 Å, which one atom couldn't do to a wide interface, so its energy depends on the cell's coverage."]}, "run_times": ["relaxations with the learned potential PET-MAD, which propose the guest's sites, 3 runs (108 to 147 atoms): 168 to 329 s each on 16 vCPUs (AMD EPYC).", "r²SCAN relaxation, 5 runs (108 to 147 atoms): 95 to 925 s each on 8 vCPUs (AMD EPYC).", "r²SCAN relaxation, in which at least one calculation stopped for want of memory: 716 s on 8 vCPUs (Intel Xeon).", "r²SCAN relaxation, 6 runs (109 to 148 atoms): 289 to 1,972 s each on 16 vCPUs (AMD EPYC, Intel Xeon).", "r²SCAN single point, with a search for lower electronic states, in the DFT code, 6 runs (108 to 148 atoms): 35 to 57 s each on one H200.", "r²SCAN single point, with a search for lower electronic states, in the DFT code (108 atoms): 1,008 s on 16 vCPUs (AMD EPYC).", "PBEsol stresses of the perfect crystal, for its lattice, in the DFT code (1 atoms): 4 s on 16 vCPUs (AMD EPYC).", "PBEsol single point, with a search for lower electronic states, in the DFT code, 4 runs (108 to 148 atoms): 22 to 42 s each on one H200.", "RPBE stresses of the perfect crystal, for its lattice, in the DFT code (1 atoms): 5 s on 16 vCPUs (AMD EPYC).", "RPBE single point, with a search for lower electronic states, in the DFT code, 4 runs (108 to 148 atoms): 26 to 44 s each on one H200.", "RPBE single point, with a search for lower electronic states, in the DFT code (108 atoms): 30 s on one H100.", "r²SCAN single point, with a search for lower electronic states, in the DFT code, 2 runs (147 atoms): 46 to 67 s each on one H100.", "PBEsol single point, with a search for lower electronic states, in the DFT code, 2 runs (147 atoms): 797 to 2,220 s each on 16 vCPUs (Intel Xeon).", "RPBE single point, with a search for lower electronic states, in the DFT code, 2 runs (147 atoms): 1,267 to 2,932 s each on 16 vCPUs (AMD EPYC, Intel Xeon).", "r²SCAN relaxation, 2 runs (147 atoms): 27 to 29 s each on one H100.", "r²SCAN relaxation, 2 runs (147 to 148 atoms): 16 to 54 s each on one H200.", "r²SCAN relaxation, in which at least one calculation stopped for want of memory, 2 runs: 1,852 to 2,916 s each on 16 vCPUs (Intel Xeon).", "r²SCAN relaxation, 2 runs (147 atoms): 1,336 to 1,347 s each on 32 vCPUs (AMD EPYC 9755, Intel Xeon).", "r²SCAN single point, with a search for lower electronic states, in the DFT code, 2 runs (147 atoms): 1,493 to 1,655 s each on 32 vCPUs (AMD EPYC 9755, Intel Xeon).", "PBEsol single point, with a search for lower electronic states, in the DFT code (147 atoms): 39 s on one H100.", "PBEsol single point, with a search for lower electronic states, in the DFT code (147 atoms): 1,477 s on 32 vCPUs (Intel Xeon).", "RPBE single point, with a search for lower electronic states, in the DFT code (147 atoms): 1,482 s on 32 vCPUs (Intel Xeon)."]}